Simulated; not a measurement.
{"formula": "ZrPd5Al4", "space_group": "P4/mmm", "property": "orbital make-up of the electronic states", "method": {"name": "r²SCAN, with Löwdin's projections of the states", "program": "our DFT code", "known_error": "In our tests on 61 crystals, our DFT code and VASP agreed within 0.05 eV on a centre and 1 point on a share nine times in ten, but another choice of orbitals often changes a share by 10 to 60% of itself, and typically moves a centre by 0.1 eV, or by 0.3 for an early metal's d and 0.7 for a metal's p."}, "notes": ["Our DFT code projects the states on free atoms' orbitals, made orthogonal by Löwdin's method, and our own script averages over energy, so counts and shares are approximate.", "A shell's centre is the mean energy of the middle 80% of its filled states, over all its element's atoms, and its marks are the means around their 10% and 90% points. Its count includes its share of the bonds, so a formally empty shell has one too.", "Energies are from the Fermi level, and states are counted down to −12 eV, or −17 for Zr 4d and Al 3p. A shell may have gaps between its marks, so its centre is a mean and needn't be a level. Weight in a distant band can pull a mark far out, and the centre too.", "Densities of states are of both spins, and are converged to about 5%, except beside narrow peaks and in dips. Those at the Fermi level are averaged over about 0.1 eV, so beside a steep edge they take in its tail.", "The rest of the states lies in shells that aren't named, such as most elements' outer s, or in no orbital, as between the atoms. Most metals' empty p shells aren't projected on, so their neighbours' counts and shares take in part of that weight."], "caution": "The crystal's structure or ground state is in some doubt; see the notes after the results.", "structure": {"cell": {"a": 3.028, "c": 16.321}, "sites": [["Zr", "1a", 0, 0, 0], ["Pd", "1d", 0.5, 0.5, 0.5], ["Pd", "2h", 0.5, 0.5, 0.1257], ["Pd", "2h", 0.5, 0.5, 0.3107], ["Al", "2g", 0, 0, 0.2151], ["Al", "2g", 0, 0, 0.4055]], "relaxed_in": "r²SCAN", "starting_structure": "a calculated one from the Alexandria database"}, "values": {"filled_shells": {"Zr 4d": {"electrons_per_atom": 3.0, "centre_eV": -1.96, "lower_mark_eV": -4.7, "upper_mark_eV": -0.2}, "Pd 4d": {"electrons_per_atom": 9.3, "centre_eV": -4.05, "lower_mark_eV": -5.8, "upper_mark_eV": -2.4}, "Al 3p": {"electrons_per_atom": 2.2, "centre_eV": -4.27, "lower_mark_eV": -7.9, "upper_mark_eV": -0.7}}, "states_at_the_fermi_level_per_eV_per_atom": 0.42, "mean_states_per_eV_per_atom_in_ranges_from_the_fermi_level": {"−1.5 to 0 eV": 0.42, "−0.3 to 0 eV": 0.45, "0 to 0.3 eV": 0.41, "0 to 1.5 eV": 0.37}, "shares_at_the_fermi_level_percent": {"Zr 4d": 34, "Al 3p": 26, "Pd 4d": 26, "the rest": 15}, "states_at_the_fermi_level_per_eV_per_atom_of_its_element": {"Zr 4d": 1.44, "Pd 4d": 0.22, "Al 3p": 0.27}}, "ground_state": {"method": "r²SCAN", "program": "our DFT code", "energy_above_hull_meV_per_atom": 47, "magnetic_order": "ferromagnetic", "kind_of_order_is_decided_in_this_method": false}, "notes_on_the_results": {"notes": ["Within 1.5 eV of the Fermi level the density of states, per eV and atom and averaged over about 0.1 eV, is highest (0.51) at −0.55 eV. Within 1.5 eV of the Fermi level it is lowest (0.26) at −1.40 eV.", "The remaining notes are on the crystal's structure and ground state.", "DFT often gives a metal weak moments that the real one lacks, so this one's may not be real."]}, "run_times": {"this_property": ["Our DFT code, r²SCAN single point with density of states, 3 runs (10 atoms, 1,936-point k-mesh for the density of states, spin-polarised): from 20 s (432 k-points) to 87 s (1,296 k-points) on 16 vCPUs (AMD EPYC), summing to 2.9 min."]}}